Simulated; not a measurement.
{"formula": "Zr3Ni4Si4", "space_group": "Immm", "property": "plasma frequency and Fermi velocity", "method": {"name": "r²SCAN", "program": "The DFT code and BoltzTraP2 26.3.1", "known_error": "In our tests on 28 metals, its plasma frequencies missed the measured ones by 13% in the median and were mostly too high, most of all in the magnets Fe and FeSn, at 1.7 and 2.6 times the measured."}, "notes": ["BoltzTraP2 interpolated the bands from 4063 irreducible k-points. The sums over the Fermi surface are at 300 K, without spin–orbit coupling. The plasma frequency is Drude's, unscreened. All electrons are taken to have one mean free path λ, which isn't calculated. Correlations that make electrons heavier are left out."], "values": {"plasma_frequency_eV": 1.74, "rms_fermi_velocity_1e5_m_per_s": 2.91, "resistivity_times_mean_free_path_1e-16_ohm_m2": 59.9, "lowest_plasma_frequency_eV": 1.14, "highest_plasma_frequency_eV": 1.98, "resistivity_times_mean_free_path_along_best_axis_1e-16_ohm_m2": 49.4, "resistivity_times_mean_free_path_along_worst_axis_1e-16_ohm_m2": 98.2}, "structure": {"cell": {"a": 3.857, "b": 6.365, "c": 12.684}, "sites": [["Zr", "2a", 0, 0, 0], ["Zr", "4j", 0.5, 0, 0.3731], ["Ni", "8l", 0, 0.3013, 0.3233], ["Si", "4h", 0, 0.1939, 0.5], ["Si", "4i", 0, 0, 0.2139]], "relaxed_in": "r²SCAN", "starting_structure": "a calculated one from the Alexandria database"}, "ground_state": {"method": "r²SCAN", "program": "dft", "energy_above_hull_meV_per_atom": 0, "magnetic_order": "none"}, "notes_on_the_results": {"notes": ["The plasma frequency is 1.98 eV along b, 1.97 along a and 1.14 along c, with a root mean square of 1.74. On their own k-mesh, these sums have 0.19 states per eV and atom at the Fermi level.", "The resistivity times λ is 49.4 × 10⁻¹⁶ Ω m² along a, 50.9 along b and 98.2 along c, with a harmonic mean of 59.9."]}, "run_times": {"this_property": ["r²SCAN single point with band energies, 13 runs (11 atoms, 288 k-points): from 9 s (bands at 93 k-points) to 24 s (bands at 1,016 k-points) on 16 vCPUs (AMD EPYC), summing to 3.8 min.", "BoltzTraP2, band interpolation and Boltzmann transport, 4 runs (11 atoms, 6 bands): from 3 s (93 irreducible k-points) to 11 s (1,513 irreducible k-points) on 4 vCPUs (Intel Xeon), summing to 21 s.", "BoltzTraP2, band interpolation and Boltzmann transport (11 atoms, 6 bands, 4,063 irreducible k-points): 58 s on 32 vCPUs (AMD EPYC).", "Together these used 93 vCPU-minutes."]}}